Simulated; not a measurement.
{"formula": "B3N3H3Br3", "space_group": "Pnma", "property": "Bader charges", "method": {"name": "r²SCAN+rVV10, with Bader's analysis of the density", "program": "our DFT code", "known_error": "In our tests on over 100 crystals, our DFT code's and VASP's mean charges of an element differed by 0.01 e in the median, and by about 0.3 e at most, in perchlorates, where our DFT code's match a calculation with all the electrons."}, "notes": ["A Bader charge is not an oxidation state: in a salt it's usually smaller, and in an alloy it also counts how the atoms share the space.", "Our own script averages the atoms' charges, and gives any maximum of the density on a bond between two like atoms of a non-metal or metalloid to those atoms.", "The remaining notes are on the crystal's structure and ground state.", "In a crystal of molecules, the gap in r²SCAN+rVV10 was typically 35 to 45% narrower than by G₀W₀ in our tests."], "values": {"mean_charges_e": {"B": 2.16, "N": -1.96, "H": 0.45, "Br": -0.65}, "mean_basin_volumes_Å3": {"B": 2.7, "N": 17.9, "H": 3.6, "Br": 39.7}}, "structure": {"cell": {"a": 14.022, "b": 13.737, "c": 4}, "sites": [["B", "4c", 0.0562, 0.25, 0.0559], ["B", "8d", 0.0749, 0.6599, 0.2123], ["N", "4c", 0.382, 0.25, 0.7984], ["N", "8d", 0.0124, 0.1606, 0.9674], ["H", "4c", 0.3195, 0.25, 0.9255], ["H", "8d", 0.0444, 0.0971, 0.0312], ["Br", "4c", 0.1752, 0.25, 0.3085], ["Br", "8d", 0.1363, 0.5394, 0.3443]], "relaxed_in": "r²SCAN+rVV10", "starting_structure": "a measured one from the Crystallography Open Database"}, "ground_state": {"method": "r²SCAN+rVV10", "program": "our DFT code", "energy_above_hull_meV_per_atom": 70, "magnetic_order": "none"}, "run_times": {"this_property": ["Our DFT code, r²SCAN+rVV10 single point with Bader charges (48 atoms, 48 k-points): 32 s on 16 vCPUs (AMD EPYC)."]}}